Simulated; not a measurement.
{"formula": "Ca2AgGaF8", "space_group": "Cmmm", "property": "elastic stiffness", "method": {"name": "r²SCAN, from the stresses under strains of about 1% with the atoms relaxed, at 0 K", "program": "dft", "known_error": "In our tests of r²SCAN on semiconductors and insulators without moments, the bulk modulus was typically 6% from the measured one (167 crystals), and the shear modulus 4%, mostly too high (57)."}, "notes": ["The constants are the independent ones, in Voigt's notation, with x along a and y in the plane of a and b.", "The first three moduli are a polycrystal's, as Hill's means of Reuss's and Voigt's bounds, and they give the sound speeds and the Debye temperature. The hydrostatic bulk modulus is a single crystal's, in the limit of zero pressure. The minimum conductivity is Cahill's estimate of what vibrations alone would carry in the same solid fully disordered, at high temperature, and isn't the crystal's.", "An elastically stable crystal can still have unstable vibrations.", "The remaining notes are on the crystal's structure and ground state.", "r²SCAN puts Cu's and Ag's filled d levels too high, so such a compound's gap is typically 1 to 2 eV too narrow, and can close."], "caution": "Some of these results are doubtful; see the notes after them.", "values": {"bulk_modulus_GPa": 74.4, "shear_modulus_GPa": 20.3, "young_modulus_GPa": 55.7, "poisson_ratio": 0.38, "elastically_stable": true, "elastic_constants_GPa": {"C11": 140, "C12": 15.8, "C13": 66.7, "C22": 158, "C23": 41.3, "C33": 125, "C44": 13.7, "C55": 9.5, "C66": 8.1}, "density_g_per_cm3": 3.87, "hydrostatic_bulk_modulus_GPa": 74.3, "bulk_modulus_bounds_GPa": [74.3, 74.5], "shear_modulus_bounds_GPa": [14.3, 26.2], "universal_anisotropy_index": 4.2, "bulk_over_shear_modulus": 3.67, "young_moduli_along_x_y_z_GPa": [104, 144, 85.7], "longitudinal_sound_speed_km_per_s": 5.12, "transverse_sound_speed_km_per_s": 2.29, "mean_sound_speed_km_per_s": 2.58, "debye_temperature_K": 314, "minimum_lattice_thermal_conductivity_W_per_m_K": 0.9}, "structure": {"cell": {"a": 6.958, "b": 7.041, "c": 7.173}, "sites": [["Ag", "2a", 0, 0, 0], ["Ca", "4l", 0, 0.5, 0.2543], ["Ga", "2d", 0, 0, 0.5], ["F", "4g", 0.3158, 0, 0], ["F", "4h", 0.2787, 0, 0.5], ["F", "8n", 0, 0.1866, 0.3117]], "relaxed_in": "r²SCAN", "starting_structure": "a calculated one from the Alexandria database"}, "ground_state": {"method": "r²SCAN", "program": "dft", "energy_above_hull_meV_per_atom": 51, "magnetic_order": "none"}, "notes_on_the_results": {"notes": ["The crystal is so anisotropic that its polycrystal's shear modulus, and what follows from that, is only a rough guide."]}, "run_times": {"this_property": ["r²SCAN relaxation in a fixed cell for the elastic constants, 6 runs (12 atoms, 108 k-points): from 9 s (5 steps) to 14 s (6 steps) on 16 vCPUs (AMD EPYC), summing to 64 s.", "r²SCAN relaxation in a fixed cell for the elastic constants (12 atoms, 108 k-points, 3 steps): 13 s on 4 vCPUs (AMD EPYC).", "Together these used 18 vCPU-minutes."]}}